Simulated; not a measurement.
{"formula": "RbOsOCl4", "space_group": "C2/m", "property": "a calculation that gave no result", "of": {"calculation": "a fit to the energies of spin orders", "settings": {"transition": "Néel"}}, "method": {"name": "a fit to the energies of spin orders, for the crystal as relaxed in r²SCAN+rVV10", "program": "The DFT code for the ground state"}, "notes": ["The remaining notes are on the crystal's structure and ground state.", "Without a U, the gap in r²SCAN+rVV10 of a compound with moments on an open d shell can be several times too narrow.", "The magnetic orders were compared without spin–orbit coupling, which is strong on Os, and can change which is lowest.", "r²SCAN+rVV10 can choose the wrong magnetic order, or give one to a crystal that really has none."], "caution": "The crystal's structure or ground state is in some doubt; see the notes after the results.", "structure": {"cell": {"a": 12.07, "b": 3.743, "c": 7.545, "beta": 109.63}, "sites": [["Rb", "2a", 0, 0, 0], ["Os", "2d", 0, 0.5, 0.5], ["O", "2c", 0, 0, 0.5], ["Cl", "4i", 0.3498, 0, 0.205], ["Cl", "4i", 0.3595, 0, 0.6486]], "relaxed_in": "r²SCAN+rVV10", "starting_structure": "a calculated one from the Open Quantum Materials Database"}, "ground_state": {"method": "r²SCAN+rVV10", "program": "dft", "energy_above_hull_meV_per_atom": 19, "magnetic_order": "antiferromagnetic"}, "notes_on_the_results": {"notes": ["The calculation in r²SCAN+rVV10 gave no ordering temperature. The couplings were to be fitted to the energies of collinear orders. 14 runs were made, in cells of up to 28 atoms, of which 12 are left out, for moments that changed their sizes or directions. The k-meshes have 60 to 72 points. That leaves too few to fix the couplings, so there are no values. Spins that turn over or change size with their order don't follow a Heisenberg model.", "The remaining notes are on the crystal's structure and ground state.", "The crystal's strongest bonds, judged by their lengths, formed layers before its relaxation, and now form a three-dimensional network."]}, "run_times": {"this_calculation": ["r²SCAN+rVV10 single point, 26 runs (spin-polarised): from 9 s (14 atoms, 60 k-points) to 62 s (28 atoms, 36 k-points) on 16 vCPUs, summing to 8.7 min."]}}